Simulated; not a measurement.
{"formula": "ScTe", "space_group": "Fm-3m", "property": "orbital make-up of the electronic states", "method": {"name": "r²SCAN+rVV10, with Löwdin's projections of the states", "program": "our DFT code", "known_error": "In our tests on 61 crystals, our DFT code and VASP agreed within 0.05 eV on a centre and 1 point on a share nine times in ten, but another choice of orbitals often changes a share by 10 to 60% of itself, and typically moves a centre by 0.1 eV, or by 0.3 for an early metal's d and 0.7 for a metal's p."}, "notes": ["Our DFT code projects the states on free atoms' orbitals, made orthogonal by Löwdin's method, and our own script averages over energy, so counts and shares are approximate.", "A shell's centre is the mean energy of the middle 80% of its filled states, over all its element's atoms, and its marks are the means around their 10% and 90% points. Its count includes its share of the bonds, so a formally empty shell has one too.", "Energies are from the Fermi level, and states are counted down to −17 eV. A shell may have gaps between its marks, so its centre is a mean and needn't be a level. Weight in a distant band can pull a mark far out, and the centre too.", "Densities of states are of both spins, and are converged to about 5%, except beside narrow peaks and in dips. Those at the Fermi level are averaged over about 0.1 eV, so beside a steep edge they take in its tail.", "The rest of the states lies in shells that aren't named, such as most elements' outer s, or in no orbital, as between the atoms. Most metals' empty p shells aren't projected on, so their neighbours' counts and shares take in part of that weight.", "The d shell of Sc is wide enough to take in part of the neighbours' states, so its weight in the filled states and at the Fermi level can be too high.", "These states are calculated without spin–orbit coupling, which would split Te 5p."], "caution": "The crystal's structure or ground state is in some doubt; see the notes after the results.", "structure": {"cell": {"a": 5.86}, "sites": [["Sc", "4a", 0, 0, 0], ["Te", "4b", 0.5, 0.5, 0.5]], "relaxed_in": "r²SCAN+rVV10", "starting_structure": "a calculated one from the Alexandria database"}, "values": {"filled_shells": {"Sc 3d": {"electrons_per_atom": 2.0, "centre_eV": -2.81, "lower_mark_eV": null, "upper_mark_eV": -0.2}, "Te 5s": {"electrons_per_atom": 1.7, "centre_eV": -12.99, "lower_mark_eV": -13.5, "upper_mark_eV": -12.4}, "Te 5p": {"electrons_per_atom": 4.7, "centre_eV": -4.68, "lower_mark_eV": -6.2, "upper_mark_eV": -3.5}}, "states_at_the_fermi_level_per_eV_per_atom": 0.73, "mean_states_per_eV_per_atom_in_ranges_from_the_fermi_level": {"−1.5 to 0 eV": 0.33, "−0.3 to 0 eV": 0.64, "0 to 0.3 eV": 0.89, "0 to 1.5 eV": 1.97}, "shares_at_the_fermi_level_percent": {"Sc 3d": 87, "Te 5p": 5, "Te 5s": 1, "the rest": 8}, "states_at_the_fermi_level_per_eV_per_atom_of_its_element": {"Sc 3d": 1.27, "Te 5s": 0.007, "Te 5p": 0.066}}, "ground_state": {"method": "r²SCAN+rVV10", "program": "our DFT code", "energy_above_hull_meV_per_atom": 76, "magnetic_order": "none"}, "notes_on_the_results": {"notes": ["Part of Sc 3d lies far down, among the s bands, which pull its lower mark down to −7.7 eV, so that isn't given as a value.", "Within 1.5 eV of the Fermi level the density of states, per eV and atom and averaged over about 0.1 eV, is highest (3.42) at +1.20 eV. Within 1.5 eV of the Fermi level it is lowest (0.069) at the lower end of that range.", "The remaining notes are on the crystal's structure and ground state.", "The crystal lies 76 meV per atom above another structure of this formula, one from the Materials Project in space group P6_3/mmc."]}, "run_times": {"this_property": ["Our DFT code, r²SCAN+rVV10 single point with density of states (2 atoms, 11×11×11 k-mesh, 19×19×19 k-mesh for the density of states): 7 s on 4 vCPUs (Intel Xeon)."]}}